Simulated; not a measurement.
{"title": "Ru dissolved in TiAl₃", "series": ["Guests in TiAl₃, on the Al site", "Guests in TiAl₃, on the Ti site", "Ru in intermetallic compounds, on a host atom's site"], "method": "Plane-wave PAW DFT in our DFT code, in a neutral periodic cell of the ideal crystal, of fixed size, at 0 K, with no zero-point energy or spin–orbit coupling. The learned potential PET-MAD-S 1.6 proposed starting structures, and gives none of the values. r²SCAN relaxed them with quicker settings: a 2×2×2 k-mesh, a smearing of 0.2 eV, coarser grids, larger cores for a host's late metals, and plane waves that fade out around 390 eV. r²SCAN's energies are single points at those structures, on a 6×6×5 mesh (interpolated from a coarser one) with that cutoff at 450 eV and a search for lower electronic and magnetic states, and are extrapolated from a smearing of 0.1 eV to none. PBEsol, RPBE and optB86b-vdW gave single points on the coarse mesh, with spin only where r²SCAN has moments and with those structures stretched to each one's own lattice, and take r²SCAN's correction for the mesh.", "definitions": "A solution energy is that of putting one guest atom in the crystal, and is positive where that costs energy. The guest comes from hexagonal close-packed Ru. A removed host atom goes to a reservoir at either of two limits. Each is where the host meets that pure element (hexagonal close-packed Ti; face-centred cubic Al) or, if that comes first, where the other element's vacancies cost nothing. Each method has its own limits, which are named as in r²SCAN. These are outer bounds, which ignore antisites, the host's other compounds and any that the guest would form. A relaxation volume is by how much the defect would swell the crystal at a fixed shape (which the bulk modulus also assumes), from the cell's pressure. The strain energy is roughly what that swelling would take off the solution energy, and hasn't been taken off. A route's highest saddle includes the making of any vacancy, and so is its activation energy in equilibrium, along its easiest direction. Routes and sites that aren't listed aren't compared, and may be lower.", "known_errors": "These solution energies haven't been checked against measurements. In compounds, activation energies were on average 51% off the measured ones, and 9 of 10 were too high. That misses our mark for the values. In tests, a final mesh 1.6 times as dense moved 9 solution energies by 0.03 eV on average (0.9% of their size, and 0.06 eV at most). Cells of twice the size moved 15 solution energies by 0.05 eV on average (1.4% of their size, and 0.19 eV at most). VASP in our DFT code's place moved 9 solution energies by 0.01 eV on average (0.3% of their size, and 0.03 eV at most).", "doubts": ["Some of these results are doubtful; see the notes after them."], "host": {"name": "TiAl₃", "structure": "TiAl₃ type", "space_group": "I4/mmm (139)", "r²SCAN lattice constants, Å": [3.825, 3.825, 8.56], "r²SCAN bulk modulus, GPa": 115, "supercell": "108 sites, at least 11.48 Å from their images", "formation energy, eV per atom": {"r²SCAN": -0.43, "PBEsol": -0.4, "RPBE": -0.39, "optB86b-vdW": -0.4}, "r²SCAN mean Bader charges, e": {"Ti": 0.9, "Al": -0.3}, "r²SCAN chemical potentials, in eV from the pure elements'": {"Ti-rich": {"Ti": 0.0, "Al": -0.58}, "Al-rich": {"Ti": -1.74, "Al": 0.0}}}, "sites": {"on the Ti site": {"solution energy, eV": {"against pure Ti": {"r²SCAN": 0.05, "PBEsol": 0.17, "RPBE": 0.08, "optB86b-vdW": 0.14}, "Ti-rich": {"r²SCAN": 0.05, "PBEsol": 0.17, "RPBE": 0.08, "optB86b-vdW": 0.14}, "Al-rich": {"r²SCAN": -1.69, "PBEsol": -1.44, "RPBE": -1.47, "optB86b-vdW": -1.47}}, "agreement": "r²SCAN, PBEsol, RPBE and optB86b-vdW put its value against pure Ti from 0.05 to 0.17 eV, a spread of 240% of r²SCAN's value.", "in r²SCAN": {"guest's nearest atoms' distances, Å": {"Al": [2.66, 2.66, 2.66, 2.66, 2.88, 2.88, 2.88, 2.88, 2.88, 2.88, 2.88, 2.88]}, "guest's Bader charge, e": -2.59, "guest's Bader volume, Å³": 27.8, "guest's moment, μB": 0.0, "relaxation volume, Å³": -7.3, "those distances in the perfect crystal, Å": {"Al": [2.71, 2.71, 2.71, 2.71, 2.87, 2.87, 2.87, 2.87, 2.87, 2.87, 2.87, 2.87]}, "guest's distance from the site, Å": 0.0, "largest move of a host atom, Å": 0.05, "strain energy of the fixed cell, eV": 0.01, "atoms around the guest (x y z from it, Å)": "Al -1.88 -1.88 0.00; Al -1.88 1.88 0.00; Al 1.88 1.88 0.00; Al 1.88 -1.88 0.00; Al 0.00 -1.91 2.15; Al -1.91 0.00 2.15; Al 1.92 0.00 2.15; Al 0.00 1.92 2.15; Al 0.00 -1.91 -2.15; Al -1.91 0.00 -2.15; Al 0.00 1.92 -2.15; Al 1.92 0.00 -2.15"}}, "on the Al site": {"solution energy, eV": {"against pure Al": {"r²SCAN": 0.34, "PBEsol": 0.44, "RPBE": 0.31, "optB86b-vdW": 0.42}, "Ti-rich": {"r²SCAN": -0.24, "PBEsol": -0.1, "RPBE": -0.2, "optB86b-vdW": -0.12}, "Al-rich": {"r²SCAN": 0.34, "PBEsol": 0.44, "RPBE": 0.31, "optB86b-vdW": 0.42}}, "agreement": "r²SCAN, PBEsol, RPBE and optB86b-vdW put its value against pure Al from 0.31 to 0.44 eV, a spread of 38% of r²SCAN's value.", "in r²SCAN": {"guest's nearest atoms' distances, Å": {"Al": [2.68, 2.68, 2.68, 2.68, 2.79, 2.79, 2.79, 2.79], "Ti": [2.8, 2.8, 2.8, 2.8]}, "guest's Bader charge, e": -2.77, "guest's Bader volume, Å³": 26.7, "guest's moment, μB": 0.0, "relaxation volume, Å³": -2.4, "those distances in the perfect crystal, Å": {"Al": [2.71, 2.71, 2.71, 2.71, 2.87, 2.87, 2.87, 2.87], "Ti": [2.87, 2.87, 2.87, 2.87]}, "guest's distance from the site, Å": 0.0, "largest move of a host atom, Å": 0.1, "strain energy of the fixed cell, eV": 0.0, "atoms around the guest (x y z from it, Å)": "Al 1.89 -1.89 0.00; Al -1.89 1.89 0.00; Al 1.89 1.89 0.00; Al -1.89 -1.89 0.00; Al 0.00 -1.91 2.04; Al 0.00 1.91 2.04; Al -1.91 0.00 -2.04; Al 1.91 0.00 -2.04; Ti 0.00 -1.88 -2.07; Ti 0.00 1.88 -2.07; Ti -1.88 0.00 2.07; Ti 1.88 0.00 2.07", "each Wyckoff site's energy over the lowest, with the quicker settings, eV": [["2b", 0.57], ["4d", 0.0]]}}}, "compared": {"Ti-rich": {"lowest of these sites": {"r²SCAN": "Al site", "PBEsol": "Al site", "RPBE": "Al site", "optB86b-vdW": "Al site"}, "each route's highest saddle over the guest on its lowest site, eV": {"by Al vacancies": {"r²SCAN": 2.83, "PBEsol": 2.71, "RPBE": 2.5, "optB86b-vdW": 2.55}}}, "Al-rich": {"lowest of these sites": {"r²SCAN": "Ti site", "PBEsol": "Ti site", "RPBE": "Ti site", "optB86b-vdW": "Ti site"}, "each route's highest saddle over the guest on its lowest site, eV": {"by Al vacancies": {"r²SCAN": 5.44, "PBEsol": 5.12, "RPBE": 4.81, "optB86b-vdW": 4.97}}}}, "notes_on_the_results": {"doubts": ["The route by Al vacancies has doubts, which its own record lists."]}, "run_times": ["r²SCAN relaxation of the perfect supercell, in our DFT code (108 atoms): 36 s on 16 vCPUs (AMD EPYC).", "r²SCAN single points at the full cutoff, on the fine mesh with a search for lower electronic states, and on the coarse mesh, in our DFT code, 3 runs (108 atoms): 538 to 822 s each on 16 vCPUs (AMD EPYC).", "single points in PBEsol, RPBE, optB86b-vdW, in our DFT code, 3 runs (108 atoms): 56 to 68 s each on 8 vCPUs (AMD EPYC).", "relaxations of a reference crystal or molecule in each functional, in our DFT code, 8 runs (2 to 4 atoms): 5 to 48 s each on 8 vCPUs (AMD EPYC).", "a search for single sites' forms with the learned potential PET-MAD-S 1.6, which only proposes structures, 2 runs (108 atoms): 51 to 116 s each on 4 vCPUs (AMD EPYC).", "r²SCAN relaxations of one site, in our DFT code, 2 runs (108 atoms): 109 to 435 s each on 8 vCPUs (AMD EPYC)."]}